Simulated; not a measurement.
{"formula": "Ag3SbF12", "space_group": "P-1", "property": "surface energy and band edges", "of": {"face": "(0 0 1)", "terminations": ["F, with 2 F at 0.92 Å beneath it as cut", "F, with F at 1.43 Å and F at 1.54 Å beneath it as cut"]}, "method": {"name": "r²SCAN on a slab, with HSE06 for the band edges that are marked so", "program": "dft", "known_error": "Magnets with a gap are untested, and on ten faces of other crystals ionisation energies were on average 0.8 eV too low in r²SCAN and 0.4 eV off in HSE06, and up to 1.7 and 1.1 too low."}, "notes": ["The slab was started in the crystal's magnetic order, and no other was tried at the face.", "The band edges given are the crystal's own.", "The surface stress is rough: in our test on one face of a metal, it went from 0.8 to 1.9 N/m with the mesh and the thickness.", "The moments are sizes, for each element's outermost atoms, however deep those lie. Each is within a sphere whose radius is about 0.4 of its atom's shortest bond, so a change in that bond at the face changes the value by that alone.", "The cut breaks 3.3 Ag–F (2.04 Å) bonds per nm², besides 3.3 Ag–F (2.61 Å) contacts, for the two new faces together.", "The slab's two sides differ, so its energy and stress are their means, and any pair of numbers is in the order of the terminations.", "The slab's atoms weren't shaken in DFT, so any distortion that orders the orbitals at the face may have been missed. In our tests with a U on six faces whose ions have a choice of orbitals, shaking lowered two surface energies, by 12 and 23%.", "The slab is bare and stoichiometric. A learned potential (PET-OMat) chose its cut and starting positions, from which r²SCAN relaxed it, with its middle held. A reconstruction may have been missed.", "The values leave out spin–orbit coupling.", "The remaining notes are on the crystal's structure and ground state.", "r²SCAN can choose the wrong magnetic order, or give one to a crystal that really has none."], "caution": "Some of these results are doubtful; see the notes after them.", "structure": {"cell": {"a": 5.321, "b": 5.751, "c": 7.857, "alpha": 80.23, "beta": 84.71, "gamma": 87.17}, "sites": [["Ag", "1a", 0, 0, 0], ["Ag", "1b", 0, 0, 0.5], ["Ag", "1e", 0.5, 0.5, 0], ["Sb", "1h", 0.5, 0.5, 0.5], ["F", "2i", 0.1045, 0.0048, 0.7432], ["F", "2i", 0.186, 0.6654, 0.0718], ["F", "2i", 0.2332, 0.3583, 0.414], ["F", "2i", 0.336, 0.2019, 0.0571], ["F", "2i", 0.2991, 0.5129, 0.708], ["F", "2i", 0.3686, 0.8062, 0.4087]], "relaxed_in": "r²SCAN", "starting_structure": "a guess, made by putting other elements into another crystal's structure, and relaxing or resizing it with learned potentials", "slab": {"atoms": 48, "thickness_A": 23.1, "surface_cell": {"a": 5.32, "b": 5.75, "gamma": 87.2}}}, "values": {"mean_surface_energy_J_per_m2": 0.29, "ionisation_energy_eV": [8.48, 8.8], "electron_affinity_eV": [8.25, 8.58], "ionisation_energy_hse06_eV": [9.64, 9.69], "electron_affinity_hse06_eV": [8.06, 8.11], "work_function_eV": [8.37, 8.7], "mean_tensile_surface_stress_averaged_over_directions_N_per_m": 0.4, "outer_atoms_move_out_from_slab_middle_A": [{"F": 0.72}, {"F": -0.25}], "moment_within_spheres_of_topmost_atoms_μB": [{"Ag": 0.06}, {"Ag": 0.04}], "their_moment_within_spheres_in_the_crystal_μB": [{"Ag": 0.41}, {"Ag": {"least": 0, "greatest": 0.4}}]}, "ground_state": {"method": "r²SCAN", "program": "dft", "energy_above_hull_meV_per_atom": 2, "magnetic_order": "ferrimagnetic"}, "notes_on_the_results": {"notes": ["Relaxing moves Ag atoms by up to 1.3 Å, so the values are of a face that has rearranged, and may no longer end as it was cut.", "The slab has no gap. That may be because its faces have states of their own or charge passes between them, but also because its d or f electrons have filled other orbitals than in the crystal, so all its values are doubtful.", "HSE06 was run on a mesh that is coarse for a slab with no gap, so its band edges are less sure.", "Another cut of this face gives 0.3 J/m², as the mean of its two sides.", "The remaining notes are on the crystal's structure and ground state.", "Its opposed Ag moments are equal, as in an antiferromagnet, and it counts as ferrimagnetic only because no symmetry relates their sites.", "Without a U, the gap in r²SCAN of a compound with moments on an open d shell can be several times too narrow."]}, "run_times": {"this_property": ["The learned potential PET-OMat, first guess at the structure, which DFT may not use (16 atoms): 16 s on 4 vCPUs (AMD EPYC).", "The learned potential PET-OMat, screening and relaxations of candidate slabs, 4 runs: from 3.8 min (at most 96 atoms, 1 face) to 8.9 min (at most 96 atoms, 14 faces) on 16 vCPUs, summing to 23 min.", "r²SCAN relaxation in a fixed cell, 13 runs (spin-polarised, cell with vacuum): from 63 s (48 atoms, 9 k-points, 6 steps) to 16 min (96 atoms, 28 k-points, 9 steps) on 16 vCPUs (AMD EPYC), summing to 54 min.", "r²SCAN single point, 22 runs (spin-polarised): from 17 s (16 atoms, 150 k-points) to 18 min (96 atoms, 55 k-points, cell with vacuum) on 16 vCPUs (AMD EPYC), summing to 87 min.", "r²SCAN single point with band energies, 3 runs (spin-polarised): from 14 s (16 atoms, 80 k-points, bands at 1 k-point) to 3.5 min (80 atoms, 16 k-points, bands at 20 k-points, cell with vacuum) on 16 vCPUs (AMD EPYC), summing to 7.0 min.", "r²SCAN single point with band energies (16 atoms, 32 k-points, bands at 1 k-point, spin-polarised): 19 s on 4 vCPUs (AMD EPYC).", "HSE06 single point with band energies (16 atoms, 32 k-points, bands at 5 k-points, spin-polarised): 58 s on 16 vCPUs (AMD EPYC).", "HSE06 single point, 4 runs (spin-polarised, cell with vacuum): from 3.7 min (48 atoms, 9 k-points) to 14 min (64 atoms, 8 k-points) on 16 vCPUs (AMD EPYC), summing to 27 min.", "Together these used 53 vCPU-hours.", "These runs were for 4 cuts of its faces together."]}}